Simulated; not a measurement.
{"formula": "KLiTiO3", "space_group": "Cmcm", "property": "band gap under pressure", "method": {"name": "r²SCAN, from cells of slightly less and more volume with the shape and atoms relaxed, at 0 K", "program": "dft", "known_error": "In our tests of r²SCAN on nine mostly stiff crystals without moments, the gap's dE/d ln V was on average 1.0 eV from the measured one and its dE/dP 7 meV per GPa, though a soft crystal's error per GPa can be many times that."}, "notes": ["The remaining notes are on the crystal's structure and ground state.", "In a wide-gap oxide of Ti, V, Nb, Ta, Mo or W, the gap in r²SCAN is typically 0 to 15% below the measured edge of absorption, by our tests."], "caution": "Some of these results are doubtful; see the notes after them.", "values": {"gap_slope_with_pressure_meV_per_GPa": 0.6, "gap_slope_with_log_volume_eV": -0.05, "least_direct_gap_slope_with_log_volume_eV": 0.07, "hydrostatic_bulk_modulus_GPa": 73.9}, "structure": {"cell": {"a": 5.492, "b": 10.126, "c": 5.398}, "sites": [["K", "4c", 0, 0.2296, 0.25], ["Li", "4c", 0, 0.9298, 0.25], ["Ti", "4c", 0, 0.5576, 0.25], ["O", "4c", 0, 0.7308, 0.25], ["O", "8e", 0.2675, 0, 0]], "relaxed_in": "r²SCAN", "starting_structure": "a calculated one, made by putting other elements into a structure from the Materials Project or the Crystallography Open Database and relaxing it with the learned potential PET-OMat"}, "ground_state": {"method": "r²SCAN", "program": "dft", "energy_above_hull_meV_per_atom": 2, "band_gap_eV": 3.92, "magnetic_order": "none"}, "notes_on_the_results": {"notes": ["With 2% less and more volume (steps of 0.02 in ln V), and the shape and atoms relaxed, the pressure changes by +1.55 and −1.40 GPa, which is a bulk modulus of 73.9 GPa. Each 1% of volume changes a by 0.31%, b by 0.51% and c by 0.19%.", "The r²SCAN gap changes by +1 meV when squeezed and by −1 meV when stretched, so dE/d ln V is −0.05 eV and dE/dP is 0.6 meV per GPa.", "The least direct gap changes by −2 meV when squeezed and by +1 meV when stretched, so its dE/d ln V is 0.07 eV and its dE/dP is −1.0 meV per GPa.", "Its elastic constants didn't settle whether the structure is mechanically stable, and these results are for it with its symmetry kept.", "A slope of under 1 eV in the volume is within the method's error, so even its sign is unsure."]}, "run_times": {"this_property": ["r²SCAN relaxation in a fixed cell, 6 runs (12 atoms, 256 k-points): from 11 s (1 step) to 42 s (4 steps) on 16 vCPUs (Intel Xeon), summing to 1.9 min.", "r²SCAN single point with band energies, 3 runs (12 atoms, 72 k-points, bands at 33 k-points): 9 to 10 s each on 4 vCPUs (Intel Xeon), summing to 29 s.", "Together these used 32 vCPU-minutes."]}}